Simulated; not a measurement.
{"formula": "CaSb2F12", "space_group": "P-1", "property": "Seebeck coefficient against doping and temperature", "of": {"carriers": "holes"}, "method": {"name": "Boltzmann equation at a constant relaxation time, on r²SCAN's bands with spin–orbit coupling and without rVV10", "program": "The DFT code and BoltzTraP2 26.3.1", "known_error": "In our only tests with gaps over 1 eV in r²SCAN, on three oxides and TiCoSb, whose gaps reach 2.2 eV, it fell short of all 14 measured coefficients, typically by a third. Our checks add no k-points between the lines that a note describes, so a value can occasionally be off by several times what they show, above all where many bands cross near an edge, as in a supercell."}, "notes": ["Each mass is that of one parabolic band with as many holes and the same conductivity or Seebeck coefficient.", "The values without an axis are for grains of all orientations side by side. In so low a symmetry the axes are the conductivity's principal ones, which are found anew at each doping and temperature.", "While one sign of carrier conducts, the coefficient depends on how the relaxation time changes with energy, and not on its length. The second set of values has scattering in proportion to the density of states, which in doped crystals missed measurements by more, nearly always falling short, and sometimes had the wrong sign.", "Doping only moves the Fermi level in the static crystal's bands, which is crude at 10²¹ per cm³. Phonon drag and polarons are left out, and whether the crystal can be so doped or so heated isn't calculated.", "The remaining notes are on the crystal's structure and ground state.", "The gap of a halide in r²SCAN+rVV10 is typically 25 to 35% too narrow, by our tests."], "caution": "Some of these results are doubtful; see the notes after them.", "values": {"net_doping_per_cm3": [1e+18, 1e+19, 1e+20, 1e+21], "seebeck_coefficient_microvolt_per_K": {"300 K": [872, 674, 476, 277], "600 K": [928, 730, 531, 333], "900 K": [958, 760, 561, 363]}, "seebeck_coefficient_with_scattering_by_density_of_states_microvolt_per_K": {"300 K": [858, 659, 461, 265], "600 K": [949, 750, 552, 355], "900 K": [997, 798, 600, 402]}, "seebeck_coefficient_by_axis_microvolt_per_K": {"best conducting": {"300 K": [870, 671, 473, 274], "600 K": [918, 720, 522, 323], "900 K": [953, 755, 556, 359]}, "second": {"300 K": [875, 676, 478, 280], "600 K": [948, 749, 551, 353], "900 K": [975, 777, 578, 379]}, "third": {"300 K": [875, 676, 478, 280], "600 K": [919, 720, 522, 322], "900 K": [939, 741, 542, 343]}}, "conductivity_over_relaxation_time_1e18_per_ohm_m_s": {"300 K": [0.00058, 0.0058, 0.058, 0.56], "600 K": [0.00036, 0.0036, 0.036, 0.35], "900 K": [0.00028, 0.0028, 0.028, 0.28]}, "conductivity_over_relaxation_time_by_axis_1e18_per_ohm_m_s": {"best conducting": {"300 K": [0.00078, 0.0078, 0.078, 0.75], "600 K": [0.00046, 0.0046, 0.046, 0.45], "900 K": [0.00034, 0.0034, 0.034, 0.34]}, "second": {"300 K": [0.00054, 0.0054, 0.054, 0.51], "600 K": [0.00036, 0.0036, 0.036, 0.35], "900 K": [0.00031, 0.0031, 0.031, 0.31]}, "third": {"300 K": [0.00043, 0.0043, 0.043, 0.41], "600 K": [0.00026, 0.0026, 0.026, 0.26], "900 K": [0.00019, 0.0019, 0.019, 0.19]}}, "fermi_level_below_the_valence_band_top_eV": {"300 K": [-0.22, -0.16, -0.1, -0.04], "600 K": [-0.48, -0.36, -0.24, -0.12], "900 K": [-0.76, -0.58, -0.4, -0.22]}, "conductivity_mass_in_electron_masses": {"300 K": [48, 48, 48, 51], "600 K": [78, 78, 78, 80], "900 K": [100, 100, 100, 100]}, "seebeck_mass_in_electron_masses": {"300 K": [19, 19, 19, 18], "600 K": [14, 14, 14, 14], "900 K": [12, 12, 12, 12]}, "highest_power_factor_over_relaxation_time_1e10_W_per_m_K2_s": {"300 K": 4.3, "600 K": 3.9, "900 K": 3.7}, "doping_at_that_power_factor_per_cm3": {"300 K": 1e+21, "600 K": 1e+21, "900 K": 1e+21}, "seebeck_coefficient_at_that_power_factor_microvolt_per_K": {"300 K": 277, "600 K": 333, "900 K": 363}, "gap_of_these_bands_eV": 5.98}, "structure": {"cell": {"a": 5.076, "b": 5.645, "c": 8.608, "alpha": 105.23, "beta": 90.65, "gamma": 115.41}, "sites": [["Ca", "1a", 0, 0, 0], ["Sb", "2i", 0.2349, 0.4784, 0.7255], ["F", "2i", 0.1685, 0.741, 0.2862], ["F", "2i", 0.1938, 0.7225, 0.629], ["F", "2i", 0.2155, 0.7169, 0.9308], ["F", "2i", 0.2929, 0.2723, 0.8587], ["F", "2i", 0.2928, 0.2584, 0.5413], ["F", "2i", 0.3472, 0.2907, 0.216]], "relaxed_in": "r²SCAN+rVV10", "starting_structure": "a guess, made by putting other elements into another crystal's structure, and relaxing or resizing it with learned potentials"}, "ground_state": {"method": "r²SCAN+rVV10", "program": "dft", "energy_above_hull_meV_per_atom": 0, "magnetic_order": "none"}, "notes_on_the_results": {"notes": ["The holes are so heavy that they may hop rather than move in bands, which the calculation assumes.", "The bands have a gap of 5.98 eV, against a gap of 5.97 eV without spin–orbit coupling.", "Within 0.3 eV of their top, the valence bands have maxima at the zone-boundary point k = (0, 0, 0.5) (one valley), at the zone-boundary point k = (0, 0, 0.5) (one valley, 0.03 eV lower), at Γ (one valley, 0.04 eV lower), at a point near k = (0.24, −0.19, 0.35) (2 valleys, 0.10 eV lower) and further off at other points. Here k is in the reciprocal axes of the conventional cell. Valleys with a barrier of under 15 meV between them count as one. Where two bands cross, the interpolation can make the crossing look like a valley.", "The sums count the calculated bands' states within 1.2 eV of the band edges, with BoltzTraP2's limit on the Fermi function's argument (fd._FD_XMAX) set to 60. For the second set, our script finds the mean squared velocity at each energy in bins of 0.005 meV, on up to eight randomly shifted k-meshes.", "BoltzTraP2 interpolated the bands from 626 k-points that symmetry leaves distinct, and misses further points near the edges by about 1 meV. The crystal's lattice planes lie up to 8.2 Å apart, so each k-point near a band edge was put on a line of 12 across the zone, at right angles to those planes. As a check, the sums were repeated with lines of half as many, and with a Fourier series that is smoother from one line to the next, each time with other random shifts. That changes the given tables of Seebeck coefficients and conductivities by 2% or less, with a coefficient's size taken as at least 86 μV/K and at most 500.", "The highest power factor is sought among the dopings of 10¹⁷ to 10²¹ per cm³ that give the coefficient the carriers' own sign, and leave the Fermi level within 0.5 eV of the gap. At 300, 600 and 900 K it is still rising at one of those limits."]}, "run_times": {"this_property": ["r²SCAN single point (15 atoms, 48 k-points): 8 s on 4 vCPUs (AMD EPYC).", "r²SCAN single point (15 atoms, 210 k-points): 10 s on 16 vCPUs (AMD EPYC).", "r²SCAN single point with band energies, 2 runs (15 atoms, 48 k-points): 8 s (bands at 44 k-points) and 14 s (bands at 190 k-points) on 16 vCPUs (AMD EPYC).", "r²SCAN+SOC single point with band energies, 2 runs (15 atoms, 48 k-points): 16 s (bands at 93 k-points) and 42 s (bands at 106 k-points) on 16 vCPUs.", "r²SCAN+SOC single point with band energies, 2 runs (15 atoms, 48 k-points): 70 s (bands at 237 k-points) and 2.2 min (bands at 236 k-points) on 16 vCPUs (Intel Xeon).", "BoltzTraP2, band interpolation and Boltzmann transport, 3 runs (15 atoms, 20 bands): from 34 s (314 irreducible k-points) to 42 s (626 irreducible k-points) on 4 vCPUs (AMD EPYC), summing to 1.9 min.", "BoltzTraP2, band interpolation and search for valleys (15 atoms, 20 bands, 159 irreducible k-points): 2 s on 4 vCPUs (AMD EPYC).", "Together these used 86 vCPU-minutes."]}}